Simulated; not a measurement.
{"formula": "NiMnSe2", "space_group": "P-4m2", "property": "magnetic ground state among collinear orders", "method": {"name": "r²SCAN+rVV10", "program": "dft", "known_error": "On metals of V to Ni other than oxides and halides in our tests, it told rightly whether a magnet has a net moment or is an antiferromagnet in 82 of 96, made strong magnets' net moments 14% too large on average, and gave moments to 13 of 22 that have no magnetic order. Its competing phases and elements may have used any of our builds. Put on one zero, their energies agreed within 0.13 meV per atom in nine of ten, but about one magnetic run in fifty ended in another state."}, "notes": ["The moments are spins alone, and a site's is that within a sphere whose radius is about 0.4 of its atom's shortest bond.", "The polarisation is averaged over about 0.1 eV.", "Without a U, r²SCAN+rVV10 can turn an insulating sulfide or selenide with moments into a metal, as r²SCAN did GaV₄S₈ in our tests, though most such metals had no gap in HSE06 either.", "r²SCAN+rVV10 can give a metal moments that are too large, or that the real one lacks, and can choose the wrong order."], "caution": "Some of these results are doubtful; see the notes after them.", "structure": {"cell": {"a": 3.993, "c": 5.215}, "sites": [["Ni", "1a", 0, 0, 0], ["Mn", "1b", 0.5, 0.5, 0], ["Se", "2g", 0, 0.5, 0.2618]], "relaxed_in": "r²SCAN+rVV10", "starting_structure": "a calculated one from the Alexandria database"}, "values": {"magnetic_order": "ferrimagnetic", "kind_of_order_is_decided_in_this_method": false, "net_moment_μB_per_formula_unit": 3.0, "magnetisation_T": 0.42, "site_moments_μB": {"Ni": -0.82, "Mn": 3.78, "Se": -0.11}, "spin_polarisation_at_fermi_level_percent": 100, "whole_band_gap_of_the_insulating_spin_eV": 1.33, "list_of_orders": [{"order": "parallel spins on Mn with Ni opposed", "energy_meV_per_magnetic_atom": 0}, {"order": "spins opposed in none of the Mn–Mn pairs at 4.00 Å and half at 5.21 Å", "energy_meV_per_magnetic_atom": 0.8}, {"order": "spins opposed in none of the Mn–Mn pairs at 4.00 Å and all at 5.21 Å", "energy_meV_per_magnetic_atom": 2.2}, {"order": "spins opposed in half of the Mn–Mn pairs at 4.00 Å and all at 5.21 Å (no moment on Ni)", "energy_meV_per_magnetic_atom": 80}, {"order": "spins opposed in all of the Mn–Mn pairs at 4.00 Å and none at 5.21 Å", "energy_meV_per_magnetic_atom": 116}]}, "ground_state": {"method": "r²SCAN+rVV10", "program": "dft", "energy_above_hull_meV_per_atom": 146}, "notes_on_the_results": {"notes": ["By their coarse meshes of k-points, the list's energies can be several meV off.", "The crystal's relaxation moved far from the starting structure.", "Another structure of this formula, one from the Materials Project in space group P-3m1, lies 141 meV per atom below the crystal.", "The magnetic order is undecided, since the lowest states are too close to rank with confidence. One of them has opposed spins and no net moment, and the values are for another. Spins are opposed in all of the Mn–Ni pairs at 2.82 Å and in none of the Mn–Mn pairs at 3.99 Å.", "This is the lowest state found from 20 collinear starts. The list's distances and energies, per Ni or Mn atom, are from rougher runs with fewer k-points, on the structure relaxed from parallel spins. With the two compared states relaxed and with the full k-points, the best other state of short period whose large spins aren't parallel (spins opposed in none of the pairs at 4.00 Å and all at 5.21 Å) lies 2.1 meV per Ni or Mn atom higher. An order that turns over less often, as with two layers up and two down, or unevenly, as with one spin in four, lies closer to parallel spins, at +1.1 meV per Ni or Mn atom with the full k-points, but isn't counted as the best other state. The list leaves out further states, from +82 up.", "It is a half-metal, with its gap in the minority spin."]}}